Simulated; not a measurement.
{"formula": "Ba2CrPuO6", "space_group": "Fm-3m", "property": "Bader charges", "method": {"name": "r²SCAN+U (U = 1 eV on Cr and 1 eV on Pu), with Bader's analysis of the density", "program": "our DFT code", "known_error": "In our tests on over 100 crystals, our DFT code's and VASP's mean charges of an element differed by 0.01 e in the median, and by about 0.3 e at most, in perchlorates, where our DFT code's match a calculation with all the electrons."}, "notes": ["A Bader charge is not an oxidation state: in a salt it's usually smaller, and in an alloy it also counts how the atoms share the space.", "Our own script averages the atoms' charges, and gives any maximum of the density on a bond between two like atoms of a non-metal or metalloid to those atoms.", "The values leave out spin–orbit coupling.", "The remaining notes are on the crystal's structure and ground state.", "In our tests on oxides, the gap in r²SCAN with a U missed measured ones by 0.5 eV on average, and was about as often too wide as too narrow.", "r²SCAN+U can choose the wrong magnetic order, or give one to a crystal that really has none."], "caution": "The crystal's structure or ground state is in some doubt; see the notes after the results.", "values": {"mean_charges_e": {"Ba": 1.58, "Cr": 1.88, "Pu": 2.53, "O": -1.26}, "mean_basin_volumes_Å3": {"Ba": 21.9, "Cr": 7.8, "Pu": 13.9, "O": 12.8}}, "structure": {"cell": {"a": 8.291}, "sites": [["Ba", "8c", 0.25, 0.25, 0.25], ["Cr", "4a", 0, 0, 0], ["Pu", "4b", 0.5, 0.5, 0.5], ["O", "24e", 0.2429, 0, 0]], "relaxed_in": "r²SCAN+U (U = 1 eV on Cr and 1 eV on Pu)", "starting_structure": "a calculated one from the Open Quantum Materials Database"}, "ground_state": {"method": "r²SCAN+U", "program": "our DFT code", "energy_above_hull_meV_per_atom": 10, "magnetic_order": "ferrimagnetic"}, "notes_on_the_results": {"notes": ["The remaining notes are on the crystal's structure and ground state.", "The ground state's moments on plutonium are the spins alone, without the orbital moments that spin–orbit coupling brings. The real moments on plutonium, and their order, may be quite different, or they may vanish.", "An order of the f orbitals shifts atoms by up to 0.02 Å, which is averaged out in the structure that is given."]}, "run_times": {"this_property": ["Our DFT code, r²SCAN+U single point with Bader charges (10 atoms, 7×7×7 k-mesh, spin-polarised): 27 s on 16 vCPUs (AMD EPYC)."]}}